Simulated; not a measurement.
{"formula": "EuRu4Sb12", "space_group": "Im-3", "property": "relaxed structure and ground state", "method": {"name": "BLYP", "program": "dft", "in_general": "The crystal is relaxed with density functional theory in a plane-wave PAW code, using BLYP, a GGA functional, with spin. DFT starts from a learned potential's guess (PET-MAD or PET-OMat) where that lies near the starting structure, and from the starting structure too where the guess goes far. A few collinear magnetic orders are tried wherever a moment survives, and the relaxation keeps the starting symmetry unless such an order lowers it. All this is at 0 K, for perfectly ordered crystals, without zero-point energy, spin–orbit coupling, a Hubbard U or long-range dispersion forces."}, "notes": ["Eu's 4f electrons are in the valence. Functionals often place such levels poorly, and we haven't tested BLYP on them."], "caution": "Some of these results are doubtful; see the notes after them.", "values": {"volume_Å3_per_atom": 26.05, "density_g_per_cm3": 7.56, "formation_energy_eV_per_atom": -0.186, "band_gap_eV": 0.0, "magnetic_order": "ferromagnetic", "net_spin_moment_μB_per_formula_unit": 6.41, "largest_atomic_spin_moment_μB": 6.85}, "structure": {"cell": {"a": 9.604}, "sites": [["Eu", "2a", 0, 0, 0], ["Ru", "8c", 0.25, 0.25, 0.25], ["Sb", "24g", 0, 0.1576, 0.3402]], "relaxed_in": "BLYP", "starting_structure": "a calculated one from the Materials Project", "before_relaxation": {"space_group": "Im-3", "cell": {"a": 9.341}, "sites": [["Eu", "2a", 0, 0, 0], ["Ru", "8c", 0.25, 0.25, 0.25], ["Sb", "24g", 0, 0.1584, 0.3419]]}}, "notes_on_the_results": {"notes": ["Relaxed EuRu₄Sb₁₂: space group Im-3, 17 atoms in the primitive cell, 26.05 Å³ per atom, 7.56 g/cm³", "Neighbours: Eu has 12 Sb at 3.60 Å [distorted icosahedron]. Ru has 6 Sb at 2.70 Å [octahedron, angles 84 to 96°]. Sb has 2 Ru at 2.70 Å (125° apart), 2 Sb at 3.03 and 3.07 Å and 1 Eu at 3.60 Å.", "Formation energy: −0.186 eV per atom, from bcc Eu (space group Im-3m, antiferromagnetic in BLYP), hcp Ru (space group P6_3/mmc) and rhombohedral Sb (space group R-3m).", "Magnetism: undecided, since the lowest states are too close to rank with confidence. One has opposed spins and no net moment, and the results here are for another, which is ferromagnetic, with a net moment of 6.41 μB per formula unit (μ₀M = 0.169 T). The moments within atomic spheres, whose radii are about 0.4 of each atom's shortest bond and so grow with it, are Eu 6.85, Ru −0.06 μB.", "This is the lowest state found from three collinear starts. On the structure relaxed from parallel spins, rougher runs with fewer k-points give the states these energies in meV per Eu, by the share of Eu–Eu pairs that are opposed: parallel, 0; all at 8.32 Å, +3.0; half at 8.32 Å, +4.5. With the full k-points, and relaxed only where that promised a gain, the best other state lies 3.8 meV per Eu higher.", "Band gap (BLYP): none, so it is a metal. The density of states at the Fermi level, averaged over about 0.1 eV, is 0.82 per eV per atom. Its spin polarisation is 18%, in favour of the majority spin."]}, "run_times": {"this_calculation": ["BLYP single point, 5 runs (17 atoms, spin-polarised): from 13 s (3×3×3 k-mesh) to 50 s (6×6×6 k-mesh) on 4 vCPUs (Intel Xeon), summing to 2.5 min.", "BLYP single point, 3 runs (34 atoms, spin-polarised): from 12 s (54 k-points, light settings) to 29 s (64 k-points, light settings) on 16 vCPUs (AMD EPYC), summing to 62 s.", "BLYP relaxation (17 atoms, 5×5×5 k-mesh, spin-polarised, 5 steps): 12 s on 16 vCPUs (AMD EPYC).", "BLYP single point with band energies (17 atoms, 6×6×6 k-mesh, bands at 35 k-points, spin-polarised): 46 s on 16 vCPUs (AMD EPYC).", "Together these used 42 vCPU-minutes."]}}